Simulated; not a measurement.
{"formula": "MgSb4Se7", "space_group": "P-3m1", "property": "dielectric response", "method": {"name": "r²SCAN perturbation theory for the field, and r²SCAN+rVV10 finite displacements for the vibrations, at 0 K", "program": "dft", "known_error": "In our tests against measurements, in r²SCAN, electronic permittivities of main-group and closed-shell compounds were typically 4% too high (65 crystals), and static ones over 40 were from 6 to 130% too high, the largest worst (8, mostly measured at room temperature)."}, "notes": ["In our tests on crystals that have gaps under 1.5 eV and no Pb or Bi, the electronic permittivity was up to 40% off.", "The indices and the reflectance, at normal incidence, hold well below the gap and above the vibrations, and the polarisability is by Clausius and Mossotti's relation. A single permittivity is a mean over directions, and the single index and the reflectance follow from the mean electronic permittivity. The principal indices are listed lowest first, and the birefringence is their spread.", "Tensors have x along a and y in the plane of a and b, and a Born tensor is that of the atom at its site's listed position, with a row for each direction of the field. An element's sites are numbered in the structure's order.", "The listed frequencies are harmonic, at Γ and transverse, with each degenerate set given once. Stability away from Γ wasn't calculated.", "The remaining notes are on the crystal's structure and ground state.", "The ground state's two gaps alone don't show whether spin–orbit coupling has inverted the bands.", "With spin–orbit coupling a gap in r²SCAN+rVV10 is usually too narrow, unless the bands are inverted, so it needn't be nearer the real one than the gap without."], "caution": "Some of these results are doubtful; see the notes after them.", "structure": {"cell": {"a": 4.014, "c": 22.511}, "sites": [["Mg", "1a", 0, 0, 0], ["Sb", "2d", "1/3", "2/3", 0.1526], ["Sb", "2d", "1/3", "2/3", 0.4164], ["Se", "1b", 0, 0, 0.5], ["Se", "2c", 0, 0, 0.2204], ["Se", "2d", "1/3", "2/3", 0.6525], ["Se", "2d", "1/3", "2/3", 0.934]], "relaxed_in": "r²SCAN+rVV10", "starting_structure": "a calculated one from the Alexandria database"}, "values": {"static_permittivity": 86.8, "electronic_permittivity": 17.1, "ionic_permittivity": 69.7, "refractive_index": 4.14, "principal_refractive_indices": [3.448, 4.445, 4.445], "birefringence": 0.997, "reflectance_below_the_gap": 0.373, "electronic_polarisability_Å3_per_formula_unit": 63.2, "static_permittivity_tensor": [[122, 0, 0], [0, 122, 0], [0, 0, 16.5]], "electronic_permittivity_tensor": [[19.8, 0, 0], [0, 19.8, 0], [0, 0, 11.9]], "born_charges_e": [{"site": "Mg", "mean": 3.43, "tensor": [[3.28, 0, 0], [0, 3.28, 0], [0, 0, 3.72]]}, {"site": "Sb1", "mean": 5.01, "tensor": [[6.43, 0, 0], [0, 6.43, 0], [0, 0, 2.18]]}, {"site": "Sb2", "mean": 5.64, "tensor": [[7.48, 0, 0], [0, 7.48, 0], [0, 0, 1.95]]}, {"site": "Se1", "mean": -4.2, "tensor": [[-5.03, 0, 0], [0, -5.03, 0], [0, 0, -2.54]]}, {"site": "Se2", "mean": -2.85, "tensor": [[-3.9, 0, 0], [0, -3.9, 0], [0, 0, -0.74]]}, {"site": "Se3", "mean": -3.48, "tensor": [[-4.89, 0, 0], [0, -4.89, 0], [0, 0, -0.65]]}, {"site": "Se4", "mean": -3.94, "tensor": [[-4.25, 0, 0], [0, -4.25, 0], [0, 0, -3.33]]}], "infrared_active_frequencies_cm-1": [17, 28, 64, 81, 124, 126, 136, 156, 192, 199, 206, 265], "permittivity_that_each_adds": [1.61, 0.01, 42.2, 19.9, 0.46, 3.51, 0.0, 0.16, 0.5, 0.95, 0.05, 0.37], "other_optical_frequencies_cm-1": [35, 50, 60, 81, 84, 132, 142, 163, 212, 213], "highest_polar_longitudinal_frequency_cm-1": 280}, "ground_state": {"method": "r²SCAN+rVV10", "program": "dft", "energy_above_hull_meV_per_atom": 24, "magnetic_order": "none"}, "notes_on_the_results": {"notes": ["The least direct gap is only 0.34 eV in r²SCAN+rVV10, whose gaps are usually too narrow, so the electronic permittivity and the figures that grow with it may be too large. In our tests r²SCAN's ε∞ was 7% above measurement in GaAs, but 29% in Cu₂O, whose band edge has d states.", "Of the 69.7 that the ions add to the mean permittivity, 42.2 comes from the vibration at 64 cm⁻¹ (kinetic energy 51% Se and 45% Sb) and 19.9 from that at 81 cm⁻¹ (60% Se and 39% Sb). The lowest vibration that adds 0.1 or more is at 17 cm⁻¹ (57% Sb and 41% Se), and adds 1.61. The polar vibrations' mean frequency, weighted by what each adds and taken over inverse squares, is 60 cm⁻¹.", "The lowest optical vibration's kinetic energy is 57% Sb and 41% Se, and the highest one's 87% Mg.", "The lowest frequency is too near zero to tell whether the crystal would distort, since for such a vibration a real one under 20 cm⁻¹ can't be told from an imaginary one.", "Spin–orbit coupling may invert the bands, and these values, which leave it out, could then be far off.", "The structure's symmetry forbids piezoelectricity.", "The remaining notes are on the crystal's structure and ground state.", "In r²SCAN+rVV10, a gap as narrow as this crystal's is often half the real one, or less."]}, "run_times": {"this_property": ["r²SCAN+rVV10 finite-difference Γ-point phonons with their ground state, 2 runs (12 atoms): 2.5 min (162 k-points) and 6.5 min (576 k-points) on 16 vCPUs (Intel Xeon).", "r²SCAN DFPT permittivity and Born charges with their ground state (12 atoms, 162 k-points, further k-points of its own for the field's response): 87 s on 16 vCPUs (Intel Xeon).", "Together these used 2.8 vCPU-hours."]}}